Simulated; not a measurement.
{"formula": "Sc2Mn3Ir", "space_group": "C2/m", "property": "Mössbauer parameters", "of": {"nucleus": "193Ir"}, "method": {"name": "r²SCAN", "program": "our DFT code", "known_error": "In our tests its isomer shifts missed 7 measured ones by 0.12 mm/s on average, of a range of 2.5, but none was in an alloy."}, "notes": ["The parameters are for atoms at rest. They are calculated with harder PAW data than usual. Velocities are for the γ ray of 73 keV. The splitting has the sign of eQVzz, for the ground level's tabulated quadrupole moment Q of +751 mb (Stone, IAEA, INDC(NDS)-0833, 2021).", "The hyperfine field rests on the calculated magnetic order, leaves out its orbital and dipolar parts, which can be as large, and isn't given as a value. It has hardly been tested at this nucleus, and may be several times off.", "The isomer shift is against Ir metal, from the density at the nucleus by a straight line that is fitted to the measured shifts of 7 sites. So few sites make the known error itself unsure, and five of them are complex ions, which we calculated in salts of our own choice. We have compared this nucleus's splitting with measurement in only one oxide, where they agreed.", "Spin–orbit coupling is left out, which can move the gradients at and beside Ir. In our tests it moved some heavy elements' by next to nothing, and Bi's in Bi₂Se₃ by over half.", "The gradients are those of the magnetic state, whose order, uneven filling of the orbitals or slight distortion can give a site a gradient or an asymmetry that the structure's symmetry forbids.", "In our repeats, our DFT code's and VASP's largest splittings of this nucleus differed by over a quarter in 8 of 34 crystals.", "The remaining notes are on the crystal's structure and ground state.", "r²SCAN can give a metal moments that are too large, or that the real one lacks, and can choose the wrong order.", "r²SCAN's large moments on Mn made several metals' volumes over 5% too large in our tests."], "caution": "The crystal's structure or ground state is in some doubt; see the notes after the results.", "structure": {"cell": {"a": 8.959, "b": 5.042, "c": 5.247, "beta": 124.46}, "sites": [["Sc", "4i", 0.3738, 0, 0.6214], ["Mn", "2a", 0, 0, 0], ["Mn", "4e", 0.25, 0.25, 0], ["Ir", "2c", 0, 0, 0.5]], "relaxed_in": "r²SCAN", "starting_structure": "a calculated one from the Alexandria database"}, "values": {"sites": {"Ir": {"isomer_shift_mm_per_s": 1.52, "contact_hyperfine_field_T": null}}}, "ground_state": {"method": "r²SCAN", "program": "our DFT code", "energy_above_hull_meV_per_atom": 0, "magnetic_order": "ferrimagnetic", "kind_of_order_is_decided_in_this_method": false}, "notes_on_the_results": {"notes": ["At Ir the calculation gives a contact hyperfine field of −26.9 T, counted as positive along the crystal's net spin moment.", "By Löwdin's projections, Ir's d orbitals hold 8.16 electrons, and dxy + dx²−y² − (dxz + dyz)/2 − dz² is +0.05, with z along the axis of Vzz. These counts move charge from anions to cations, so they compare only between sites with like neighbours, and to about 0.03 electron. A positive imbalance makes Vzz more positive, but uneven p orbitals, which aren't counted, often outweigh it.", "The remaining notes are on the crystal's structure and ground state.", "The magnetic order is undecided, since most of the net moment is that of Mn spins, alone or in chains or layers, on which the other spins' couplings largely cancel, and no order was obtained that differs only in that these alternate.", "A non-collinear magnetic order, of which none was calculated, is likely to be lower.", "In its magnetic order, a distortion strains the crystal by up to 2.3%, which is averaged out in the structure that is given."]}, "run_times": {"this_property": ["Our DFT code, r²SCAN single point with electric field gradients, 2 runs (6 atoms, spin-polarised, 800 eV cutoff): 1.9 min (1,872 k-points) and 5.1 min (16×16×16 k-mesh) on 16 vCPUs (AMD EPYC).", "Our DFT code, r²SCAN single point (6 atoms, 10×10×10 k-mesh, spin-polarised): 36 s on 16 vCPUs (AMD EPYC).", "Together these used 2.0 vCPU-hours."]}}